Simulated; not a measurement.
{"formula": "MgGeO3", "space_group": "C2/c", "property": "Raman spectrum", "method": {"name": "harmonic modes at Γ, from force constants, Born charges and Raman tensors by perturbation theory in r²SCAN, with Placzek's formula for a powder's areas at 532 nm and 300 K, off resonance", "program": "The DFT code, with our own scripts for the modes, their symmetries and their areas", "known_error": "In our tests on 40 insulators, half of 110 measured Raman lines were met within 1.4%, and nine in ten within 7%; the line of largest area was the one that is measured strongest in 8 of 10 crystals (whose spectra we took from memory), and no efficiency was set against a measured one."}, "notes": ["Strongest means of largest area. Widths aren't calculated, and a narrow line may stand taller.", "The remaining notes are on the crystal's structure and ground state.", "The gap in r²SCAN is typically 20 to 30% too narrow, by our tests."], "values": {"lines_allowed_by_symmetry": 30, "strongest_line_cm-1": 851, "strongest_line_percent_of_area": 36, "strongest_line_efficiency_1e-9_per_cm_per_sr": 100, "total_efficiency_1e-9_per_cm_per_sr": 290, "lines": [{"frequency_cm-1": 120, "symmetry": "Bg", "area_percent_of_strongest": 4, "kinetic_energy_and_motion": "Ge 69%, O 21%"}, {"frequency_cm-1": 121, "symmetry": "Ag", "area_percent_of_strongest": 4, "kinetic_energy_and_motion": "Ge 78%, O 22%"}, {"frequency_cm-1": 172, "symmetry": "Ag", "area_percent_of_strongest": "<1", "kinetic_energy_and_motion": "Ge 61%, O 26%"}, {"frequency_cm-1": 187, "symmetry": "Bg", "area_percent_of_strongest": 2, "kinetic_energy_and_motion": "Ge 61%, O 23%, Mg 16%"}, {"frequency_cm-1": 197, "symmetry": "Ag", "area_percent_of_strongest": 8, "kinetic_energy_and_motion": "Ge 52%, O 30%, Mg 18%"}, {"frequency_cm-1": 213, "symmetry": "Bg", "area_percent_of_strongest": "<1", "kinetic_energy_and_motion": "O 66%, Mg 30%"}, {"frequency_cm-1": 217, "symmetry": "Bg", "area_percent_of_strongest": 3, "kinetic_energy_and_motion": "Mg 52%, O 30%, Ge 18%"}, {"frequency_cm-1": 265, "symmetry": "Bg", "area_percent_of_strongest": "<1", "kinetic_energy_and_motion": "Mg 59%, Ge 21%, O 19%"}, {"frequency_cm-1": 280, "symmetry": "Ag", "area_percent_of_strongest": 2, "kinetic_energy_and_motion": "O 72%, Mg 17%"}, {"frequency_cm-1": 285, "symmetry": "Bg", "area_percent_of_strongest": "<1", "kinetic_energy_and_motion": "O 46%, Ge 32%, Mg 21%"}, {"frequency_cm-1": 294, "symmetry": "Ag", "area_percent_of_strongest": 3, "kinetic_energy_and_motion": "Mg 54%, O 32%"}, {"frequency_cm-1": 329, "symmetry": "Bg", "area_percent_of_strongest": 5, "kinetic_energy_and_motion": "O 55%, Mg 34%"}, {"frequency_cm-1": 336, "symmetry": "Ag", "area_percent_of_strongest": 1, "kinetic_energy_and_motion": "O 53%, Mg 37%"}, {"frequency_cm-1": 347, "symmetry": "Bg", "area_percent_of_strongest": 2, "kinetic_energy_and_motion": "O 66%, Mg 28%"}, {"frequency_cm-1": 359, "symmetry": "Ag", "area_percent_of_strongest": 5, "kinetic_energy_and_motion": "O 61%, Mg 35%"}, {"frequency_cm-1": 403, "symmetry": "Ag", "area_percent_of_strongest": 39, "kinetic_energy_and_motion": "O 87%"}, {"frequency_cm-1": 404, "symmetry": "Bg", "area_percent_of_strongest": 3, "kinetic_energy_and_motion": "O 60%, Mg 37%"}, {"frequency_cm-1": 411, "symmetry": "Ag", "area_percent_of_strongest": 2, "kinetic_energy_and_motion": "O 87%"}, {"frequency_cm-1": 440, "symmetry": "Bg", "area_percent_of_strongest": "<1", "kinetic_energy_and_motion": "O 50%, Mg 48%"}, {"frequency_cm-1": 464, "symmetry": "Bg", "area_percent_of_strongest": 2, "kinetic_energy_and_motion": "Mg 46%, O 37%, Ge 17%"}, {"frequency_cm-1": 469, "symmetry": "Ag", "area_percent_of_strongest": 1, "kinetic_energy_and_motion": "O 81%"}, {"frequency_cm-1": 487, "symmetry": "Bg", "area_percent_of_strongest": 2, "kinetic_energy_and_motion": "O 81%"}, {"frequency_cm-1": 574, "symmetry": "Ag", "area_percent_of_strongest": 54, "kinetic_energy_and_motion": "O 83%"}, {"frequency_cm-1": 590, "symmetry": "Bg", "area_percent_of_strongest": 1, "kinetic_energy_and_motion": "O 80%, Ge 18%; stretches Ge–O"}, {"frequency_cm-1": 689, "symmetry": "Ag", "area_percent_of_strongest": 6, "kinetic_energy_and_motion": "O 92%; stretches Ge–O"}, {"frequency_cm-1": 720, "symmetry": "Bg", "area_percent_of_strongest": 2, "kinetic_energy_and_motion": "O 86%; stretches Ge–O"}, {"frequency_cm-1": 785, "symmetry": "Bg", "area_percent_of_strongest": "<1", "kinetic_energy_and_motion": "O 94%; stretches Ge–O"}, {"frequency_cm-1": 806, "symmetry": "Ag", "area_percent_of_strongest": 15, "kinetic_energy_and_motion": "O 81%, Ge 19%; stretches Ge–O"}, {"frequency_cm-1": 843, "symmetry": "Bg", "area_percent_of_strongest": 6, "kinetic_energy_and_motion": "O 86%; stretches Ge–O"}, {"frequency_cm-1": 851, "symmetry": "Ag", "area_percent_of_strongest": 100, "kinetic_energy_and_motion": "O 92%; stretches Ge–O"}], "optical_modes_by_where_symmetry_allows_them": {"Raman": "14Ag + 16Bg", "infrared": "13Au + 14Bu"}, "mean_electronic_permittivity": 3.17}, "structure": {"cell": {"a": 9.604, "b": 8.931, "c": 5.163, "beta": 100.84}, "sites": [["Mg", "4e", 0, 0.0926, 0.25], ["Mg", "4e", 0, 0.7305, 0.25], ["Ge", "8f", 0.1997, 0.4052, 0.29], ["O", "8f", 0.116, 0.0904, 0.6309], ["O", "8f", 0.1172, 0.2566, 0.1182], ["O", "8f", 0.1389, 0.4302, 0.5981]], "relaxed_in": "r²SCAN", "starting_structure": "a measured one from the Crystallography Open Database"}, "ground_state": {"method": "r²SCAN", "program": "dft", "energy_above_hull_meV_per_atom": 0, "magnetic_order": "none"}, "notes_on_the_results": {"notes": ["A separate calculation of its harmonic spectrum, by frozen waves, found no imaginary mode at its own wavevectors."]}, "run_times": {"this_property": ["r²SCAN DFPT Γ-point phonons, permittivity and Born charges with their ground state (20 atoms, 48 k-points, further k-points of its own for the field's response): 42 s on 16 vCPUs (AMD EPYC).", "r²SCAN DFPT Raman tensors and χ⁽²⁾ with their ground state (20 atoms, 3×3×3 k-mesh, 80-point k-mesh for the density and further k-points of its own for the field's response): 98 s on 16 vCPUs (AMD EPYC).", "Together these used 37 vCPU-minutes."]}}